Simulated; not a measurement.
{"material": "amorphous HfO₂", "defect": "H in place of O", "method": "These results are calculated by density functional theory, in the hybrid HSE06 unless a key names another functional. The film is modelled by 6 periodic cells, with no surface, which were chosen from 12 for a low energy and a wide gap. First the learned potential PET-MAD-S 1.6 quenched them from the melt at about 70 K/ps, with springs to keep hot anions from pairing. r²SCAN then aged each by keeping whichever of over 100 local disturbances lowered it, and r²SCAN+rVV10 relaxed it to zero stress. Plain r²SCAN then relaxed its atoms once more. Each site is a random O atom of a cell. The film only relaxes about the defect, and isn't melted or annealed with it, so an impurity that was there during growth may be bonded otherwise. Our plane-wave PAW DFT code relaxed each charge at fixed volume and spin, first in r²SCAN (500 eV) from distorted starts and from the neighbouring charges' structures, and then in HSE06 (450 eV) from the best of those, at Γ. Spin–orbit coupling and zero-point motion are left out. Charged cells have Kumagai and Oba's correction, and vertical levels that of Gake et al., both in our own code, with the film's dielectric constants from perturbation theory in r²SCAN, at Γ in one to three of its cells.", "known_error": "In our tests, mostly on vacancies, H and main-group guests in oxides and nitrides, a site's thermodynamic level in HSE06 moved by 0.05 eV in VASP at the same structures (root mean square), by 0.2 in a cell four times as large, and by 0.2 with 60% more starts, which moved a mean of six sites by 0.1. Most hardly moved, and a few by 1 eV or more. Those starts moved HSE06's vertical levels by 0.4 eV, and formation energies in both HSE06 and r²SCAN by 0.2, apart from two sites in Si₃N₄. Where we compared them, HSE06's gaps of such cells lay from about 1.5 eV under measured ones (SiO₂ and AlN) to about 1 over (Nb₂O₅), so whether a level near an edge is in a real film's gap isn't settled.", "check_against_measurements": "In HSE06, eleven vertical levels in amorphous oxides were 0.9 eV from measured absorption, photoemission and detrapping energies (root mean square), which misses our bar of 0.6, though an absorption also has the attraction that these leave out. The error in a change was 1.2 eV, against 2.1 for predicting none. HSE06's thermodynamic levels in two silicate glasses failed against redox potentials in melts: under 80% of pairs were in order, and changes were worse than predicting none. A melt compensates each charge and these cells don't, and the errors follow the defect's charge, by about 1 eV for each unit.", "definitions": "A level is the Fermi level at which two relaxed charges are equal in energy, whatever barrier lies between them. A vertical level keeps the atoms of its first charge, and has no attraction between electron and hole. Each method's edges are its own highest filled and lowest empty levels of the same cell with nothing added. They can be tail states, and they and the film's own traps can lie on the miscoordinated atoms that a fast quench leaves. U is the level at which a charge gains an electron less that at which it loses one. It is given only at sites where every carrier is on or beside the defect, so its mean needn't be the difference of the mean levels. A carrier counts as spread if under about half of it lies in a sphere of 15 atoms' volume. So small a cell can't hold a shallow, hydrogen-like state. A state with no unpaired electron is spin-restricted. Each method has its own state of each charge, which is the lowest that it found, except that one with a spread carrier has to be 0.7 eV lower to count, and one with a carrier trapped elsewhere 0.5 eV. Charges that weren't tried can be lower, as the film itself can trap further carriers. A bond is any contact within 0.45 Å of the covalent radii's sum that no third atom bridges at over 80°. Formation energies have the Fermi level at the method's own valence edge, and exchange atoms with H₂ molecules and O₂ molecules. They leave out what the glass itself gained, where undoing the defect shows a gain. An atom's spin or share is that in its Voronoi cell.", "charges_tried": ["+1", "0", "−1"], "site": "2 of 6", "place_angstrom": [3.9, 3.96, 0.49], "bonds_of_the_O_that_was_there_in_r2scan": "Hf at 1.99, Hf at 2.23, Hf at 2.27 Å", "the_host_cells_atoms_by_number_of_bonds_in_r2scan": {"Hf": {"6": 9, "7": 20, "8": 6, "9": 1}, "O": {"2": 1, "3": 37, "4": 32, "5": 2}}, "structure_before_relaxing_made_from_the_r2scan_host": {"lattice_angstrom": [[10.716, 0.198, -0.135], [0.195, 10.856, 0.181], [-0.131, 0.181, 10.721]], "positions_angstrom": {"Hf1": [1.67, 3.96, 5.41], "Hf2": [6.84, 9.04, 3.73], "Hf3": [1.4, 0.49, 5.13], "Hf4": [10.37, 1.7, 2.47], "Hf5": [6.75, 5.89, 2.44], "Hf6": [5.94, 1.47, 8.75], "Hf7": [9.3, 11.17, 10.78], "Hf8": [10.06, 5.91, 7.61], "Hf9": [9.34, 3.9, 4.69], "Hf10": [2.89, 4.46, 9.14], "Hf11": [5.9, 4.32, 7.35], "Hf12": [5.94, 4.17, 10.67], "Hf13": [2.96, 1.64, 7.52], "Hf14": [10.06, 9.2, 4.92], "Hf15": [5.26, 6.97, 9.06], "Hf16": [3.14, 9.58, 9.57], "Hf17": [7.66, 6.71, 5.67], "Hf18": [6.6, 9.41, 0.5], "Hf19": [2.44, 4.19, 1.81], "Hf20": [4.82, 9.37, 6.46], "Hf21": [9.97, 4.2, 0.06], "Hf22": [1.61, 8.99, 2.24], "Hf23": [10.19, 6.52, 2.88], "Hf24": [7.77, 9.19, 8.01], "Hf25": [6.88, 1.93, 2.2], "Hf26": [0.23, 10.12, 8.13], "Hf27": [4.4, 6.13, 4.87], "Hf28": [4.11, 7.13, 1.28], "Hf29": [2.0, 7.46, 6.84], "Hf30": [1.72, 1.21, 0.14], "Hf31": [8.98, 7.84, 10.76], "Hf32": [9.47, 2.66, 7.6], "Hf33": [4.57, 2.64, 4.63], "Hf34": [1.31, 6.86, 10.36], "Hf35": [4.22, 10.75, 2.73], "Hf36": [7.54, 0.67, 5.51], "O37": [5.91, 6.32, 6.53], "O38": [1.08, 9.46, 6.24], "O39": [8.3, 10.36, 4.19], "O40": [10.89, 7.74, 1.1], "O41": [1.42, 5.94, 8.25], "O42": [8.36, 4.91, 6.44], "O43": [4.77, 8.72, 10.52], "O44": [1.63, 2.27, 1.87], "O45": [2.92, 12.92, 5.52], "O46": [9.86, 4.17, 8.78], "O47": [5.77, 6.01, 0.48], "O48": [3.08, 4.05, 3.8], "O49": [10.38, 2.18, 0.23], "O50": [2.34, 2.45, 9.4], "O51": [8.77, 2.79, 3.06], "O52": [10.02, 6.48, 9.68], "O53": [5.26, 10.09, 4.49], "O54": [4.22, 5.5, 7.98], "O55": [8.57, 6.46, 1.55], "O56": [6.48, 1.84, 4.32], "O57": [3.57, 8.38, 7.98], "O58": [6.67, 10.97, 7.29], "O59": [7.33, 10.84, 9.79], "O60": [0.13, 5.08, 4.43], "O61": [7.0, 8.8, 5.87], "O62": [0.42, 2.4, 4.34], "O63": [8.83, 2.14, 5.75], "O64": [1.35, 4.74, 10.56], "O65": [10.68, 10.97, 4.02], "O66": [6.36, 8.0, 1.96], "O67": [7.37, 2.75, 7.96], "O68": [8.59, 9.35, 1.06], "O69": [3.64, 8.67, 2.54], "O70": [2.53, 3.62, 7.25], "O71": [4.54, 1.8, 2.78], "O72": [8.55, 0.98, 1.52], "O73": [10.65, 4.05, 6.44], "O74": [2.51, 5.83, 5.66], "O75": [3.22, 0.0, 0.67], "O76": [6.55, 5.36, 8.98], "O77": [4.63, 5.95, 2.85], "O78": [8.79, 7.82, 4.11], "O79": [1.26, 8.44, 8.75], "O80": [4.18, 0.38, 8.78], "O81": [0.54, 10.55, 1.32], "O82": [3.32, 10.74, 6.54], "O83": [2.19, -0.24, 3.37], "O84": [8.21, 5.38, 3.88], "O85": [5.37, 4.34, 5.25], "O86": [2.31, 6.24, 1.68], "O87": [6.34, 3.89, 2.11], "O88": [6.27, 7.04, 4.18], "O89": [4.9, 2.24, 6.76], "O90": [5.87, 8.63, 8.04], "O91": [10.81, 4.87, 1.8], "O92": [6.27, 1.91, 0.17], "O93": [0.72, 1.14, 7.0], "O94": [8.09, 4.01, 0.23], "O95": [6.27, 10.57, 2.16], "O96": [10.72, 7.36, 6.23], "O97": [2.37, 8.43, 0.4], "O98": [3.75, 7.97, 5.53], "O99": [9.25, 10.14, 6.7], "O100": [8.51, 7.34, 7.49], "O101": [0.61, 8.02, 3.7], "O102": [9.55, 9.42, 9.36], "O103": [4.92, 3.32, 8.99], "O104": [7.22, 8.08, 9.89], "O105": [3.35, 6.57, 10.04], "O106": [1.63, 10.9, 9.43], "O107": [9.58, 1.03, 8.72], "H108": [3.9, 3.96, 0.49]}}, "gap_in_hse06_ev": 5.43, "gap_in_r2scan_ev": 4.33, "levels": [{"charges": "+1/0", "above_valence_edge_in_hse06_ev": 5.01, "below_conduction_edge_in_hse06_ev": 0.42, "above_valence_edge_in_r2scan_ev": 4.19, "notes_on_hse06": ["Here the spin changes on the atoms beside the H, and hardly on the H itself."]}, {"charges": "0/−1", "above_valence_edge_in_hse06_ev": 4.17, "below_conduction_edge_in_hse06_ev": 1.26, "above_valence_edge_in_r2scan_ev": 3.42, "notes_on_hse06": ["Here a carrier lies mainly on the film's atoms beyond the defect's first neighbours at charge −1, in a trap that the film has anyway or that the defect made."]}, {"charges": "+1/−1", "above_valence_edge_in_hse06_ev": 4.59, "below_conduction_edge_in_hse06_ev": 0.84, "above_valence_edge_in_r2scan_ev": 3.8, "notes_on_hse06": ["Here a carrier lies mainly on the film's atoms beyond the defect's first neighbours at charge −1, in a trap that the film has anyway or that the defect made."]}], "vertical_levels": [{"from_charge": "0", "to_charge": "+1", "above_valence_edge_in_hse06_ev": 3.8, "below_conduction_edge_in_hse06_ev": 1.63}], "states_in_hse06": [{"charge": "+1", "unpaired_electrons": 0, "lowest_of_the_charges_tried_at_fermi_levels": "below 4.59 eV", "formation_energy_in_hse06_ev": 0.64, "formation_energy_in_r2scan_ev": 1.66, "correction_included_in_hse06_ev": 0.04, "bonds_of_the_added_H": "Hf at 2.02, Hf at 2.43 Å", "unpaired_electrons_tried_in_either_method": [0], "starts": {"HSE06": 1, "r²SCAN": 7}, "largest_force_ev_per_angstrom": 0.023, "relaxed_positions_of_atoms_that_moved_over_0.15_angstrom": {"Hf12": [6.15, 4.21, 10.63], "Hf19": [2.24, 4.23, 1.94], "O94": [8.21, 4.04, 0.13], "H108": [3.77, 3.94, 0.65]}}, {"charge": "0", "unpaired_electrons": 1, "carriers": "on or beside the defect", "formation_energy_in_hse06_ev": 5.65, "formation_energy_in_r2scan_ev": 5.85, "bonds_of_the_added_H": "Hf at 2.12, Hf at 2.30, Hf at 2.39 Å", "atoms_with_most_spin": [{"atom": "Hf10", "spin": 0.23, "from_the_added_atom_angstrom": 2.3, "bonds": "O at 2.08, O at 2.12, O at 2.14, O at 2.16, O at 2.25, O at 2.28, H at 2.30, O at 2.30 Å"}, {"atom": "Hf12", "spin": 0.21, "from_the_added_atom_angstrom": 2.4, "bonds": "O at 2.03, O at 2.10, O at 2.12, O at 2.14, O at 2.17, O at 2.18, H at 2.39 Å"}], "other_minima": [{"uncorrected_energy_over_this_in_hse06_ev": -0.43, "unpaired_electrons": 1, "carriers": "some trapped elsewhere in the film"}], "unpaired_electrons_tried_in_either_method": [1], "starts": {"HSE06": 2, "r²SCAN": 11}, "largest_force_ev_per_angstrom": 0.039, "relaxed_positions_of_atoms_that_moved_over_0.15_angstrom": {"Hf19": [2.17, 4.23, 1.91], "O37": [6.03, 6.21, 6.44], "O42": [8.5, 4.93, 6.38], "O57": [3.5, 8.54, 7.97]}}, {"charge": "−1", "unpaired_electrons": 0, "carriers": "some trapped elsewhere in the film", "lowest_of_the_charges_tried_at_fermi_levels": "above 4.59 eV", "formation_energy_in_hse06_ev": 9.83, "formation_energy_in_r2scan_ev": 9.26, "correction_included_in_hse06_ev": 0.19, "bonds_of_the_added_H": "Hf at 1.99, Hf at 2.49 Å", "trapped_pairs": [{"what": "a pair of electrons", "mainly_on": [{"atom": "Hf16", "share": 0.24, "from_the_added_atom_angstrom": 5.7, "bonds": "O at 2.07, O at 2.08, O at 2.16, O at 2.18, O at 2.22, O at 2.40, O at 2.49 Å"}, {"atom": "Hf13", "share": 0.19, "from_the_added_atom_angstrom": 4.7, "bonds": "O at 2.12, O at 2.15, O at 2.16, O at 2.17, O at 2.18, O at 2.29, O at 2.30 Å"}, {"atom": "Hf26", "share": 0.16, "from_the_added_atom_angstrom": 6.7, "bonds": "O at 2.04, O at 2.07, O at 2.13, O at 2.23, O at 2.26, O at 2.27, O at 2.31 Å"}]}], "other_minima": [{"uncorrected_energy_over_this_in_hse06_ev": 0.71, "unpaired_electrons": 2}, {"uncorrected_energy_over_this_in_hse06_ev": 0.84, "unpaired_electrons": 2}], "unpaired_electrons_tried_in_either_method": [0, 2], "starts": {"HSE06": 4, "r²SCAN": 22}, "largest_force_ev_per_angstrom": 0.019, "relaxed_positions_of_atoms_that_moved_over_0.15_angstrom": {"Hf7": [9.47, 11.13, 10.72], "Hf11": [5.73, 4.36, 7.36], "Hf12": [6.15, 4.21, 10.6], "Hf13": [2.88, 1.49, 7.58], "Hf16": [3.01, 9.66, 9.56], "Hf19": [2.23, 4.23, 1.98], "Hf21": [10.12, 4.17, 0.03], "Hf26": [0.36, 10.29, 8.18], "Hf32": [9.23, 2.81, 7.64], "O65": [10.66, 11.02, 4.21], "O67": [7.25, 2.94, 8.08], "O81": [0.42, 10.57, 1.72], "O82": [3.5, 10.78, 6.39], "O94": [8.22, 4.09, 0.1], "O103": [4.83, 3.44, 9.11], "O106": [0.82, 10.72, 10.12], "O107": [9.4, 1.12, 8.59], "H108": [3.73, 3.89, 0.71]}}]}